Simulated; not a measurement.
{"formula": "ScTiO3", "space_group": "R-3", "property": "refractive index and optical absorption", "method": {"name": "r²SCAN+U by independent particles, moved to HSE06's gap, without excitons, local fields, phonons or spin–orbit coupling", "program": "dft", "known_error": "We have no test on magnets, and in our tests on 54 other crystals with direct gaps over 1.2 eV, it missed the refractive index measured below the gap by 3% on average."}, "notes": ["In a magnet one shift for all transitions is crude, and those within an ion's own shell, which colour many such crystals, are missing.", "HSE06 can hold up moments and open a false gap in a compound that is really a metal, as many with one d electron or a mixed valence are.", "The onsets share the error of HSE06's gap. In our tests on seven magnetic oxides of Ti or V, HSE06's gap was 0.9 to 2.2 eV wider than the measured one.", "The remaining notes are on the crystal's structure and ground state.", "r²SCAN+U can choose the wrong magnetic order, or give one to a crystal that really has none.", "A U can give moments to a compound with one d electron that really has none, as it does the metal SrVO₃, and VO₂, whose ions really pair."], "values": {"refractive_index_at_long_wavelengths": 2.23, "electronic_permittivity": 4.98, "refractive_index_at_589_nm": 2.46, "refractive_index_at_589_nm_by_polarisation": {"across c": 2.49, "along c": 2.39}, "birefringence_at_long_wavelengths": 0.028, "birefringence_at_589_nm": 0.104, "abbe_number": null, "onset_of_direct_absorption_at_1_per_μm_eV": 2.46, "onset_above_band_gap_eV": 0.13, "onset_of_direct_absorption_at_10_per_μm_eV": 2.53, "direct_absorption_at_589_nm_per_μm": 0, "efficiency_of_an_ideal_solar_cell_0.5_μm_thick_by_direct_absorption_percent": 12.8}, "structure": {"cell": {"a": 5.281, "c": 13.923}, "sites": [["Sc", "6c", 0, 0, 0.1443], ["Ti", "6c", 0, 0, 0.3501], ["O", "18f", 0.005, 0.3061, 0.2522]], "relaxed_in": "r²SCAN+U (U = 1.4 eV on Ti)", "starting_structure": "a calculated one from the Alexandria database"}, "ground_state": {"method": "r²SCAN+U", "program": "dft", "energy_above_hull_meV_per_atom": 33, "magnetic_order": "antiferromagnetic"}, "notes_on_the_results": {"notes": ["Every transition is moved up by 0.93 eV, which makes the least direct gap 2.36 eV, as in HSE06. The band gap in HSE06 is 2.34 eV, and without phonons nothing is absorbed between the two.", "The transition across r²SCAN+U's least direct gap is forbidden or nearly so: its Kane energy 2|p|²/m is under 0.01 eV. No transition at that point up to 3.0 eV higher has a mean Kane energy of 1 eV.", "Up to 9 eV, the mean ε₂, smoothed, has peaks of 3.8 at 2.7 eV, 1.7 at 3.5 eV, 1.1 at 4.3 eV and 5.8 at 7.1 eV.", "The mean index rises by 0.9436 from 656 to 486 nm, for an Abbe number of 1.5, which doesn't count, since the crystal absorbs at or near those wavelengths.", "Sunlight (AM1.5G) offers 8.4 mA/cm² above the band gap of 2.34 eV, of which a film 500 nm thick on a mirror, with no reflection at its front, absorbs 6.8. With only the radiative loss of a perfect absorber with that gap, a film's efficiency would be 12.8%."]}, "run_times": {"this_property": ["HSE06 single point (20 atoms, 32 k-points, spin-polarised): 18 s on 16 vCPUs (Intel Xeon).", "r²SCAN+U single point with independent-particle optics, 2 runs (20 atoms, 196 k-points, spin-polarised): 17 s (1 k-point for the optics, 65 empty bands) and 14 min (93 empty bands) on 16 vCPUs (AMD EPYC).", "Together these used 3.9 vCPU-hours."]}}